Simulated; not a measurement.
{"material": "amorphous SiO₂/largely crystalline HfO₂ with an oxide layer of 75% Ca and 25% Mg", "family": "dipole layers between amorphous silica and largely crystalline hafnia", "design": {"dopant": "Ca", "codopant": "Mg", "share": 25}, "added_cations_1e14_per_cm2": {"Ca": 5.44, "Mg": 1.81}, "method": "Learned potentials made this structure. NEP89 quenched the two films, and PET-MAD relaxed them, and then, with every mass set to 25 u, melted the middle of the stack at 5000 K, held it at 3200 K for 4.5 ps, cooled it to 1400 K in 9 ps and then to 100 K, and relaxed it. r²SCAN at 500 eV (PAW, Γ point, dipole correction) then relaxed it for up to 12 steps, towards 0.12 eV/Å. Atoms tagged 0 stayed where the potentials put them, and those tagged 2 moved as one body. The undoped stacks' and crystalline oxides' values were calculated beforehand in the DFT code, with the same PAW files. A threshold shift is the vacuum step of a blank, which is the same stack with a layer of HfO₂, less this stack's.", "check_against_measurements": "This method missed its check: for six elements, differences between mean shifts were 0.32 V off, where 0.25 was allowed and predicting no change gives 0.44. That supports a large change's direction, and not its size. The other quantities are unchecked. No measured shift was compared for Ca.", "limits": "There is no silicon channel, gate metal or fixed charge, and the layer was put at the interface by hand. The potentials have no explicit long-range electrostatics. PET-MAD's energies favour large dipoles more than r²SCAN's do, so it probably exaggerates differences between layers. The slab's free faces can set its gap. The melt's height is fixed by an assumed volume for each oxide, which the added thickness mostly repeats.", "note": "This is one small glass. Its step scatters from glass to glass by 0.6 to 1.2 V, depending on the layer, so only the mean of many is a prediction. A state's shares are as the DFT code divides it among the atoms, and another division would give other shares.", "zero_of_the_shifts": "The blank only adds HfO₂ to HfO₂, which should shift nothing, yet its vacuum step lies 0.26 ± 0.05 V from that of the stack with no layer, for an unknown cause. So the zero of these shifts is unsure by about that much, and those from the blank were mostly more negative than the measured ones.", "threshold_shift_of_all_cells_V": {"mean": -0.756, "standard_error": 0.079, "cells": 127, "mean_from_the_stack_with_no_layer": -0.495}, "r2SCAN": {"vacuum_step_hafnia_less_silica_eV": 0.482, "slab_gap_eV": 3.827, "highest_filled_state_shares": {"Si": 0.0, "O": 0.95, "Hf": 0.04, "Ca": 0.01, "Mg": 0.0}, "lowest_empty_state_shares": {"Si": 0.26, "O": 0.7, "Hf": 0.0, "Ca": 0.03, "Mg": 0.01}, "threshold_shift_V": -2.394, "largest_force_left_eV_per_angstrom": 0.092, "dopants": {"Ca": {"effective_coordination_number": 4.69, "oxygen_bond_angstrom": 2.348, "share_of_its_oxygens_on_Si": 0.65, "share_of_its_oxygens_on_Hf": 0.5}, "Mg": {"effective_coordination_number": 3.99, "oxygen_bond_angstrom": 1.97, "share_of_its_oxygens_on_Si": 0.56, "share_of_its_oxygens_on_Hf": 0.44}}, "Si_O_Si_bridges": 40, "oxygens_on_one_Si": 16, "O_O_bonds": 0}, "structure_from_the_learned_potentials": {"cell_angstrom": [10.5, 10.5, 28.0], "elements": "Si Si O O O O Si Si O Si Si Si O O Si O O O O O Si Si Si O Si Si O O Si Si O Si O O O O O Si Si O O O O O O O O O O O Si O Si O O O Si O O O Si O O O O O O O O Si Si O O O O O O O O Hf Hf O Hf Hf O O Hf O O Hf Hf O O O Hf O O O O O O O Hf O O Hf Hf Hf Hf O O Hf Hf O O O Hf Hf O O O O O O Hf O O Hf Hf O O O O Hf O O Hf O O O Hf O Hf O Ca O O Mg Ca O O Mg O O O Ca O Ca Ca Ca", "tags": "0101000101110111110101010110000011101111000110111011010110100001100110101222221122222221122112121212111111122221122122211121221212122111112211111111111111111111", "positions_angstrom": [[0.085, 1.847, 6.092], [1.02, 8.048, 9.082], [5.733, 1.923, 8.754], [3.336, 2.161, 11.972], [9.48, 2.924, 5.461], [9.494, 8.159, 6.032], [8.336, 3.964, 6.087], [2.037, 8.511, 11.984], [6.788, 7.422, 5.802], [2.589, 2.26, 10.567], [6.84, 1.558, 9.904], [2.336, 0.53, 15.867], [6.843, 3.628, 5.513], [1.336, 7.219, 12.697], [4.976, 7.564, 11.077], [8.868, 0.565, 14.706], [6.24, 8.432, 11.581], [1.486, 5.304, 14.453], [8.656, 5.58, 5.983], [7.727, 6.754, 13.286], [0.212, 9.227, 6.383], [0.088, 3.553, 11.139], [4.4, 2.756, 8.359], [7.61, 4.448, 12.131], [8.275, 7.118, 6.464], [8.753, 7.346, 9.553], [1.288, 8.767, 10.516], [4.267, 8.167, 5.02], [3.259, 9.254, 5.771], [3.869, 7.798, 8.139], [1.657, 8.867, 5.659], [5.261, 3.991, 5.774], [2.045, 0.954, 9.894], [8.013, 6.4, 10.583], [0.159, 4.854, 12.133], [4.216, 2.88, 5.149], [3.627, 8.098, 11.79], [7.595, 10.213, 14.067], [7.242, 5.988, 11.961], [3.788, 3.229, 9.748], [1.594, 2.156, 5.543], [10.28, 0.24, 5.896], [2.362, 7.375, 8.567], [4.774, 7.78, 9.482], [1.896, 9.83, 12.851], [8.092, 7.309, 8.084], [8.39, 1.564, 9.257], [1.564, 3.508, 10.509], [6.681, 2.318, 11.322], [3.715, 9.208, 7.341], [6.789, 3.195, 12.757], [8.632, 8.857, 10.207], [5.203, 6.975, 5.7], [5.575, 6.077, 11.508], [8.313, 3.641, 7.668], [8.216, 9.88, 12.523], [7.427, 9.437, 11.192], [0.012, 2.103, 7.693], [10.325, 6.997, 9.329], [4.516, 6.73, 7.139], [3.172, 1.799, 5.82], [5.078, 5.465, 5.074], [3.427, 1.845, 7.431], [2.553, 4.269, 17.055], [9.696, 3.734, 9.774], [3.462, 0.288, 5.263], [4.916, 3.97, 7.386], [6.135, 0.253, 13.872], [6.654, 0.008, 10.281], [9.313, 2.744, 8.562], [1.466, 5.554, 12.859], [0.502, 9.185, 8.001], [2.669, 0.914, 17.412], [4.211, 4.258, 21.167], [1.734, 2.503, 22.924], [4.543, 6.008, 22.978], [9.793, 2.501, 22.979], [1.735, 6.006, 22.925], [7.547, 2.734, 14.088], [9.227, 5.431, 17.746], [3.1, 9.505, 21.451], [6.983, 9.507, 22.923], [5.688, 7.754, 22.553], [0.437, 4.25, 22.554], [4.211, 0.756, 21.168], [1.683, 7.756, 20.966], [0.436, 7.752, 22.553], [5.324, 7.876, 17.282], [8.337, 0.811, 17.193], [0.439, 0.751, 22.554], [8.351, 9.504, 21.451], [2.916, 6.023, 19.265], [5.721, 5.99, 18.857], [9.463, 0.752, 21.166], [8.448, 2.436, 15.819], [6.934, 7.752, 20.966], [5.088, 4.092, 17.291], [1.734, 9.503, 22.924], [0.397, 6.22, 18.607], [6.985, 6.007, 22.926], [2.711, 7.736, 17.309], [2.859, 9.448, 19.289], [6.614, 4.104, 18.871], [4.011, 6.205, 15.471], [8.01, 2.461, 19.395], [1.488, 7.913, 18.847], [1.628, 4.445, 18.847], [3.1, 6.007, 21.452], [5.686, 0.754, 22.554], [4.542, 9.504, 22.978], [6.981, 2.503, 22.923], [4.184, 9.51, 17.677], [8.604, 7.107, 15.088], [9.794, 6.002, 22.976], [1.683, 4.254, 20.968], [5.642, 9.511, 19.093], [8.35, 2.501, 21.452], [8.351, 6.002, 21.451], [4.54, 2.508, 22.98], [8.095, 9.497, 19.292], [2.68, 2.68, 19.305], [0.197, 9.272, 18.09], [9.461, 4.25, 21.168], [5.477, 2.444, 19.268], [3.101, 2.507, 21.451], [6.933, 0.754, 20.967], [10.229, 2.766, 15.298], [5.686, 4.256, 22.555], [4.101, 2.444, 17.85], [6.931, 4.256, 20.968], [8.121, 5.871, 19.354], [1.683, 0.757, 20.966], [9.462, 7.753, 21.164], [6.822, 7.782, 18.764], [8.196, 7.307, 17.15], [0.006, 3.789, 17.902], [6.932, 0.714, 18.84], [5.305, 3.621, 13.153], [4.212, 7.756, 21.165], [9.793, 9.502, 22.978], [9.554, 9.723, 16.414], [5.278, 0.804, 17.353], [4.184, 6.09, 17.399], [3.312, 9.756, 15.587], [0.424, 1.281, 13.771], [10.254, 2.114, 11.788], [9.589, 5.512, 15.769], [4.238, 4.049, 11.611], [0.933, 0.852, 18.892], [2.918, 5.135, 12.375], [7.819, 3.951, 17.186], [0.731, 4.262, 15.897], [0.743, 0.176, 15.844], [2.644, 1.746, 14.85], [10.238, 8.186, 15.245], [0.036, 0.324, 10.346], [7.733, 8.994, 15.177], [2.207, 7.63, 15.102], [3.643, 4.256, 14.592], [4.01, 0.514, 13.379]]}, "structure_after_r2SCAN": {"cell_angstrom": [10.5, 10.5, 28.0], "elements": "Si Si O O O O Si Si O Si Si Si O O Si O O O O O Si Si Si O Si Si O O Si Si O Si O O O O O Si Si O O O O O O O O O O O Si O Si O O O Si O O O Si O O O O O O O O Si Si O O O O O O O O Hf Hf O Hf Hf O O Hf O O Hf Hf O O O Hf O O O O O O O Hf O O Hf Hf Hf Hf O O Hf Hf O O O Hf Hf O O O O O O Hf O O Hf Hf O O O O Hf O O Hf O O O Hf O Hf O Ca O O Mg Ca O O Mg O O O Ca O Ca Ca Ca", "tags": "0101000101110111110101010110000011101111000110111011010110100001100110101222221122222221122112121212111111122221122122211121221212122111112211111111111111111111", "positions_angstrom": [[0.085, 1.847, 6.092], [1.008, 8.045, 9.068], [5.733, 1.923, 8.754], [3.11, 2.135, 11.927], [9.48, 2.924, 5.461], [9.494, 8.159, 6.032], [8.336, 3.964, 6.087], [1.994, 8.558, 11.948], [6.788, 7.422, 5.802], [2.441, 2.265, 10.489], [6.831, 1.517, 9.888], [2.152, 0.556, 15.791], [6.843, 3.628, 5.513], [1.254, 7.282, 12.644], [4.928, 7.599, 11.067], [8.737, 0.674, 14.601], [6.196, 8.458, 11.574], [1.273, 5.376, 14.409], [8.656, 5.58, 5.983], [7.559, 6.698, 13.228], [0.212, 9.227, 6.383], [0.045, 3.634, 11.076], [4.4, 2.756, 8.359], [7.413, 4.386, 12.007], [8.275, 7.118, 6.464], [8.749, 7.307, 9.553], [1.267, 8.795, 10.479], [4.267, 8.167, 5.02], [3.259, 9.254, 5.771], [3.869, 7.798, 8.139], [1.657, 8.867, 5.659], [5.261, 3.991, 5.774], [1.825, 1.008, 9.79], [7.966, 6.36, 10.55], [0.065, 4.939, 12.051], [4.216, 2.88, 5.149], [3.573, 8.133, 11.76], [7.499, 10.317, 13.93], [7.126, 5.941, 11.889], [3.734, 3.175, 9.735], [1.594, 2.156, 5.543], [10.28, 0.24, 5.896], [2.362, 7.375, 8.567], [4.77, 7.823, 9.47], [1.819, 9.887, 12.785], [8.092, 7.309, 8.084], [8.395, 1.572, 9.275], [1.52, 3.6, 10.434], [6.648, 2.172, 11.345], [3.715, 9.208, 7.341], [6.648, 3.14, 12.724], [8.629, 8.812, 10.21], [5.203, 6.975, 5.7], [5.479, 6.095, 11.448], [8.313, 3.641, 7.668], [8.175, 9.97, 12.412], [7.385, 9.426, 11.119], [0.012, 2.103, 7.693], [10.326, 6.975, 9.324], [4.516, 6.73, 7.139], [3.172, 1.799, 5.82], [5.078, 5.465, 5.074], [3.427, 1.845, 7.431], [2.186, 4.426, 17.013], [9.651, 3.796, 9.726], [3.462, 0.288, 5.263], [4.916, 3.97, 7.386], [6.06, 0.385, 13.687], [6.649, -0.062, 10.119], [9.313, 2.744, 8.562], [1.348, 5.622, 12.83], [0.502, 9.185, 8.001], [2.351, 0.894, 17.365], [3.777, 4.313, 21.094], [1.301, 2.558, 22.852], [4.11, 6.062, 22.905], [9.36, 2.555, 22.906], [1.301, 6.06, 22.852], [7.427, 2.848, 14.088], [8.848, 5.465, 17.69], [2.667, 9.559, 21.378], [6.55, 9.561, 22.85], [5.255, 7.808, 22.48], [0.003, 4.305, 22.481], [3.777, 0.81, 21.095], [1.249, 7.81, 20.893], [0.002, 7.806, 22.48], [4.974, 7.929, 17.252], [8.108, 0.856, 17.112], [0.006, 0.806, 22.481], [7.918, 9.558, 21.378], [2.506, 6.114, 19.208], [5.311, 6.013, 18.795], [9.03, 0.807, 21.094], [8.268, 2.519, 15.843], [6.5, 7.806, 20.893], [4.713, 4.115, 17.167], [1.301, 9.558, 22.852], [0.016, 6.293, 18.486], [6.551, 6.061, 22.853], [2.369, 7.816, 17.24], [2.478, 9.487, 19.236], [6.216, 4.145, 18.792], [3.744, 6.291, 15.428], [7.601, 2.506, 19.306], [1.119, 7.978, 18.772], [1.237, 4.518, 18.796], [2.666, 6.062, 21.379], [5.252, 0.809, 22.481], [4.109, 9.559, 22.905], [6.547, 2.558, 22.85], [3.844, 9.558, 17.666], [8.334, 7.12, 15.054], [9.36, 6.056, 22.903], [1.25, 4.309, 20.895], [5.268, 9.569, 19.064], [7.916, 2.556, 21.38], [7.917, 6.057, 21.378], [4.107, 2.562, 22.907], [7.711, 9.529, 19.201], [2.272, 2.736, 19.203], [-0.127, 9.374, 17.977], [9.027, 4.305, 21.095], [5.059, 2.522, 19.217], [2.667, 2.561, 21.378], [6.499, 0.808, 20.894], [10.084, 2.794, 15.368], [5.252, 4.31, 22.482], [3.741, 2.481, 17.788], [6.497, 4.31, 20.896], [7.718, 5.933, 19.274], [1.25, 0.811, 20.894], [9.028, 7.808, 21.091], [6.45, 7.814, 18.701], [7.783, 7.278, 17.034], [-0.386, 3.811, 17.909], [6.592, 0.746, 18.761], [5.138, 3.52, 13.092], [3.778, 7.811, 21.092], [9.36, 9.556, 22.905], [9.361, 9.802, 16.25], [4.972, 0.862, 17.303], [3.806, 6.148, 17.36], [3.17, 9.824, 15.506], [0.31, 1.483, 13.761], [10.222, 2.2, 11.736], [9.28, 5.499, 15.711], [4.038, 4.007, 11.606], [0.537, 0.973, 18.818], [2.803, 5.163, 12.395], [7.458, 3.99, 17.123], [0.469, 4.398, 15.855], [0.598, 0.125, 15.618], [2.511, 1.834, 14.864], [10.003, 8.14, 15.247], [-0.073, 0.279, 10.503], [7.584, 9.081, 15.012], [1.954, 7.737, 15.041], [3.499, 4.315, 14.625], [3.905, 0.611, 13.393]]}, "run_times": ["melt and quench of 2 cells with the learned potential PET-MAD, 64 runs (160 atoms): 1,933 to 5,438 s each on 4 vCPUs (AMD EPYC, Intel Xeon).", "r²SCAN relaxation, 127 runs (160 atoms): 93 to 488 s each on 16 vCPUs (AMD EPYC, Intel Xeon).", "HSE06 single point, 4 runs (160 atoms): 426 to 916 s each on 16 vCPUs (AMD EPYC, Intel Xeon)."]}